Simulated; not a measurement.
{"formula": "NbRuIrPt", "space_group": "Pmmm", "property": "Mössbauer parameters", "of": {"nucleus": "99Ru"}, "method": {"name": "r²SCAN", "program": "dft", "known_error": "In our tests its isomer shifts missed 11 measured ones by 0.06 mm/s on average, of a range of 1.9."}, "notes": ["The parameters are for atoms at rest. Velocities are for the γ ray of 89.4 keV. The coupling is eQVzz, for the excited level's tabulated quadrupole moment Q of +231 mb (Stone, IAEA, INDC(NDS)-0833, 2021).", "The isomer shift is against Ru metal, from the density at the nucleus by a straight line that is fitted to the measured shifts of 11 sites. Four of those are complex ions, which we calculated in salts of our own choice. We haven't compared this nucleus's calculated couplings with measured ones.", "Spin–orbit coupling is left out, which can move the gradients at and beside Ir and Pt. In our tests it moved some heavy elements' by next to nothing, and Bi's in Bi₂Se₃ by over half.", "Where the asymmetry is near 1, the signs and Vzz's axis say little."], "structure": {"cell": {"a": 3.828, "b": 3.909, "c": 3.977}, "sites": [["Nb", "1a", 0, 0, 0], ["Ru", "1f", 0.5, 0.5, 0], ["Ir", "1d", 0.5, 0, 0.5], ["Pt", "1g", 0, 0.5, 0.5]], "relaxed_in": "r²SCAN", "starting_structure": "a calculated one from the Alexandria database"}, "values": {"sites": {"Ru": {"isomer_shift_mm_per_s": -0.18, "quadrupole_coupling_mm_per_s": -0.18, "Vzz_1e21_V_per_m2": -2.31, "asymmetry": 0.83, "Vzz_axis": "along c"}}}, "ground_state": {"method": "r²SCAN", "program": "dft", "energy_above_hull_meV_per_atom": 5, "magnetic_order": "none"}, "notes_on_the_results": {"notes": ["By Löwdin's projections, Ru's d orbitals hold 7.32 electrons, and dxy + dx²−y² − (dxz + dyz)/2 − dz² is +0.06, with z along the axis of Vzz. These counts move charge from anions to cations, so they compare only between sites with like neighbours, and to about 0.03 electron. A positive imbalance makes Vzz more positive, but uneven p orbitals, which aren't counted, often outweigh it."]}, "run_times": {"this_property": ["r²SCAN single point with electric field gradients, 2 runs (4 atoms): 15 s (6,656 k-points) and 27 s (16,758 k-points) on 16 vCPUs (AMD EPYC).", "r²SCAN single point (4 atoms, 3,456 k-points): 39 s on 4 vCPUs (AMD EPYC).", "Together these used 14 vCPU-minutes."]}}